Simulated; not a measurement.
{"formula": "Sr2MgCu4Zn3", "space_group": "P-4m2", "property": "Bader charges", "method": {"name": "r²SCAN, with Bader's analysis of the density", "program": "our DFT code", "known_error": "In our tests on over 100 crystals, our DFT code's and VASP's mean charges of an element differed by 0.01 e in the median, and by about 0.3 e at most, in perchlorates, where our DFT code's match a calculation with all the electrons."}, "notes": ["Sites are numbered by element in the order of the structure's list, and are given only where an element's atoms differ by 0.05 e or more.", "A Bader charge is not an oxidation state: in a salt it's usually smaller, and in an alloy it also counts how the atoms share the space.", "Our own script averages the atoms' charges, and gives any maximum of the density on a bond between two like atoms of a non-metal or metalloid to those atoms.", "Electrons between the atoms, as in an electride, count as an atom's unless the density has a maximum there."], "structure": {"cell": {"a": 4.331, "c": 10.374}, "sites": [["Sr", "2g", 0, 0.5, 0.2661], ["Mg", "1a", 0, 0, 0], ["Cu", "1c", 0.5, 0.5, 0.5], ["Cu", "1d", 0, 0, 0.5], ["Cu", "2g", 0, 0.5, 0.856], ["Zn", "1b", 0.5, 0.5, 0], ["Zn", "2g", 0, 0.5, 0.6138]], "relaxed_in": "r²SCAN", "starting_structure": "a calculated one from the Alexandria database"}, "values": {"mean_charges_e": {"Sr": 1.37, "Mg": 1.36, "Cu": -0.79, "Zn": -0.32}, "charges_of_unlike_sites_e": {"Cu1": -0.42, "Cu2": -0.42, "Cu3": -1.15, "Zn1": -0.45, "Zn2": -0.25}, "mean_basin_volumes_Å3": {"Sr": 19.2, "Mg": 8.4, "Cu": 22.0, "Zn": 19.9}}, "ground_state": {"method": "r²SCAN", "program": "our DFT code", "energy_above_hull_meV_per_atom": 77, "magnetic_order": "none"}, "run_times": {"this_property": ["Our DFT code, r²SCAN single point with Bader charges (10 atoms, 432 k-points): 47 s on 4 vCPUs (AMD EPYC)."]}}